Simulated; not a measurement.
{"formula": "CoBr2", "space_group": "P-3m1", "property": "relaxed structure and ground state", "method": {"name": "PBE", "program": "VASP 6.6.1", "in_general": "The crystal is relaxed with density functional theory in VASP, a plane-wave PAW code, using PBE, a GGA functional, with spin. DFT starts from a learned potential's guess (PET-MAD or PET-OMat) where that lies near the starting structure, and from the starting structure too where the guess goes far. A few collinear magnetic orders are tried wherever a moment survives, and the relaxation keeps the starting symmetry unless such an order lowers it. All this is at 0 K, for perfectly ordered crystals, without zero-point energy, spin–orbit coupling, a Hubbard U or long-range dispersion forces. VASP gives the energies, forces and stresses, and our own optimiser moves the atoms and the cell, with the stress corrected for the finite cutoff."}, "structure": {"cell": {"a": 3.764, "c": 6.989}, "sites": [["Co", "1a", 0, 0, 0], ["Br", "2d", "1/3", "2/3", 0.201]], "relaxed_in": "PBE", "starting_structure": "a calculated one from the Materials Project", "before_relaxation": {"space_group": "P-3m1", "cell": {"a": 3.743, "c": 6.413}, "sites": [["Co", "1a", 0, 0, 0], ["Br", "2d", "1/3", "2/3", 0.222]]}}, "values": {"volume_Å3_per_atom": 28.59, "density_g_per_cm3": 4.23, "formation_energy_eV_per_atom": -0.313, "band_gap_eV": 0.35, "least_direct_gap_eV": 0.4, "magnetic_order": "antiferromagnetic", "net_spin_moment_μB_per_formula_unit": 0.0, "largest_atomic_spin_moment_μB": 2.43}, "measured": ["Measured at an unlisted temperature: a = 3.728 Å and c = 6.169 Å (Wilkinson et al., Physical Review, 1959; COD 9016149). The relaxed volume is 15.5% larger. Only the cell is compared, since that entry's coordinates are uncertain."], "notes_on_the_results": {"notes": ["Relaxed CoBr₂: space group P-3m1, 3 atoms in the primitive cell, 28.59 Å³ per atom, 4.23 g/cm³", "Neighbours: Co has 6 Br at 2.59 Å [CoBr₆ octahedron, angles 87 to 93°]. Br has 3 Co at 2.59 Å. The shortest Co–Co distance is 3.76 Å.", "The strongest bonds, judged by their lengths, form layers, and the shortest contact between those is Br–Br at 4.71 Å.", "Formation energy: −0.313 eV per atom, from ferromagnetic hcp Co (space group P6_3/mmc) and solid Br₂ (space group Cmce).", "Magnetism: antiferromagnetic, with no net moment. Spins are opposed in 2/3 of the Co–Co pairs at 3.76 Å. The spins form (110) layers 1.9 Å apart, two up and two down. The moments within atomic spheres, whose radii are about 0.4 of each atom's shortest bond and so grow with it, are Co ±2.43, Br ±0.05 μB.", "This is the lowest state found from 12 collinear starts. On the structure relaxed from parallel spins, rougher runs with fewer k-points give the states these energies in meV per Co, by the share of Co–Co pairs that are opposed: this order (2/3 at 3.75 Å, 1/3 at 6.50 Å and none at 7.05 Å), −1.5; 2/3 at 3.75 Å, 1/3 at 6.50 Å and all at 7.05 Å, −1.3; none at 3.75 Å, none at 6.50 Å and all at 7.05 Å, −1.1; parallel, 0. With each relaxed and with the full k-points, this state lies 2.7 meV per Co below parallel spins. The list leaves out further states, from +5.2 up.", "This order strains the crystal by up to 0.3% and shifts atoms by up to 0.02 Å, which is averaged out in the structure above.", "Band gap (PBE): 0.35 eV, indirect. The least direct gap is 0.40 eV. That is in the zone of the magnetic cell, which is 4 times as large as the crystal's primitive cell and folds its bands."]}, "run_times": {"this_calculation": ["VASP, PBE single point, 16 runs: from 9 s (3 atoms, 144 k-points, light settings) to 2.5 min (12 atoms, 48 k-points, spin-polarised, light settings) on 16 vCPUs, summing to 13 min.", "The learned potential PET-OMat, finite-difference Hessian to precondition DFT's relaxation, 6 runs: from 5 s (3 atoms) to 15 s (6 atoms) on 4 vCPUs (AMD EPYC), summing to 60 s.", "VASP, PBE relaxation, 6 runs (spin-polarised): from 63 s (3 atoms, 288 k-points, 3 steps) to 12 min (12 atoms, 72 k-points, 3 steps) on 16 vCPUs, summing to 30 min.", "VASP, PBE single point with band energies (12 atoms, 72 k-points, bands at 169 k-points, spin-polarised): 19 min on 16 vCPUs (AMD EPYC).", "Together these used 16 vCPU-hours."]}}